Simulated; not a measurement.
{"formula": "Ag2SnTe2S", "space_group": "Cmc2_1", "property": "surface energy and band edges", "of": {"face": "(1 1 0)", "termination": "SnTeS, with Ag at 0.18 Å beneath it as cut"}, "method": {"name": "r²SCAN+rVV10 on a slab, with HSE06 for the band edges that are marked so", "program": "dft", "known_error": "In our tests on ten faces, ionisation energies were on average 0.4 eV off in HSE06 and 0.8 in r²SCAN, and up to 1.1 and 1.7 too low (MgO), and seven faces' affinities 0.3 and 0.4 eV off on average, and up to 0.9 and 1.2; the surface energy is untested."}, "notes": ["The cut breaks 3.7 Ag–Te (2.84 Å) and 3.7 Sn–S (2.51 Å) bonds per nm², for the two new faces together.", "The slab is bare and stoichiometric. A learned potential (PET-OMat) chose its cut and starting positions, from which r²SCAN+rVV10 relaxed it, with its middle held. A reconstruction may have been missed.", "The values leave out spin–orbit coupling.", "The remaining notes are on the crystal's structure and ground state.", "r²SCAN+rVV10 puts Cu's and Ag's filled d levels too high, so such a compound's gap is typically 0.6 to 1.1 eV too narrow, and can close."], "caution": "Some of these results are doubtful; see the notes after them.", "structure": {"cell": {"a": 13.343, "b": 7.507, "c": 7.085}, "sites": [["Ag", "8b", 0.1448, 0.1743, 0], ["Sn", "4a", 0, 0.3425, 0.4975], ["Te", "8b", 0.1694, 0.1762, 0.6142], ["S", "4a", 0, 0.3503, 0.1368]], "relaxed_in": "r²SCAN+rVV10", "starting_structure": "a calculated one from the Alexandria database", "slab": {"atoms": 36, "thickness_A": 19.6, "surface_cell": {"a": 7.08, "b": 7.65, "gamma": 90.0}}}, "values": {"surface_energy_J_per_m2": 0.39, "ionisation_energy_eV": 5.22, "electron_affinity_eV": 5.05, "ionisation_energy_hse06_eV": 5.5, "electron_affinity_hse06_eV": 4.91, "gap_at_face_eV": 0.17, "tensile_surface_stress_averaged_over_directions_N_per_m": 0.1, "outer_atoms_move_out_from_slab_middle_A": {"Te": 0.14, "Sn": -0.66, "S": 0.07}}, "ground_state": {"method": "r²SCAN+rVV10", "program": "dft", "energy_above_hull_meV_per_atom": 72, "magnetic_order": "none"}, "notes_on_the_results": {"notes": ["Another cut of this face, which the learned potential puts about as low or lower, wasn't calculated to the end or failed a check."]}, "run_times": {"this_property": ["The learned potential PET-OMat, first guess at the structure, which DFT may not use (12 atoms): 12 s on 4 vCPUs (AMD EPYC).", "The learned potential PET-OMat, screening and relaxations of candidate slabs, 3 runs (at most 128 atoms): from 95 s (1 face) to 8.4 min (12 faces) on 16 vCPUs (AMD EPYC), summing to 12 min.", "r²SCAN+rVV10 relaxation in a fixed cell, 9 runs (cell with vacuum): from 32 s (24 atoms, 12 k-points, 5 steps) to 11 min (72 atoms, 15 k-points, 15 steps) on 16 vCPUs (AMD EPYC), summing to 24 min.", "r²SCAN+rVV10 single point, 16 runs: from 9 s (24 atoms, 9 k-points, cell with vacuum) to 5.6 min (72 atoms, 40 k-points, cell with vacuum) on 16 vCPUs (AMD EPYC), summing to 23 min.", "r²SCAN+rVV10 single point, 4 runs: from 26 s (24 atoms, 9 k-points, cell with vacuum) to 45 s (12 atoms, 96 k-points) on 4 vCPUs (AMD EPYC), summing to 2.3 min.", "r²SCAN+rVV10 single point with band energies, 4 runs (cell with vacuum): from 53 s (36 atoms, 16 k-points, bands at 16 k-points) to 7.2 min (72 atoms, 40 k-points, bands at 17 k-points) on 16 vCPUs (AMD EPYC), summing to 10 min.", "r²SCAN+rVV10 single point with band energies, 2 runs (12 atoms, bands at 1 k-point): 18 s (48 k-points) and 23 s (64 k-points) on 4 vCPUs (AMD EPYC).", "HSE06 single point with band energies, 2 runs (12 atoms, 48 k-points): 66 s (bands at 3 k-points) and 78 s (bands at 4 k-points) on 16 vCPUs (AMD EPYC).", "HSE06 single point (12 atoms, 48 k-points): 2.5 min on 16 vCPUs (AMD EPYC).", "HSE06 single point, 2 runs (24 atoms, 9 k-points, cell with vacuum): 79 s to 1.9 min each on 16 vCPUs.", "Together these used 21 vCPU-hours.", "These runs were for 5 cuts of its faces together."]}}